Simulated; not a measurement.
{"formula": "FeIr", "space_group": "R-3m", "property": "magnetocrystalline anisotropy and orbital moments", "method": {"name": "r²SCAN with spin–orbit coupling, in the projected form, by second variation, summed by tetrahedra", "program": "dft", "known_error": "On 20 ferromagnetic metals in our tests, given their measured structures and orders, it had the measured easy direction for 16 and the anisotropy constant within a factor of two for 10, but another order can reverse its sign. r²SCAN has no unique form for spins that can tilt. On 60 random magnets with small cells, in the DFT code but with smearing, older PAW data and coarser k-meshes, the spin–orbit part in its multicollinear form, which we trust less, differed from the projected form's by a median of 21%, and had the other sign for 6. In the projected form, second variation came within 10% of self-consistent runs for 56 of the 58 of those that had both."}, "notes": ["With so heavy an element, second variation can be a third off a self-consistent result.", "The anisotropy is for 0 K, and includes the dipolar energy. We haven't tested the orbital moments against measurements.", "The remaining notes are on the crystal's structure and ground state.", "r²SCAN puts the magnetic metals Cr, Fe and Co too low in energy beside many of their compounds, so one that has been made can seem unstable, most of all where that element is among its competing phases.", "r²SCAN can give a metal moments that are too large, or that the real one lacks, and can choose the wrong order."], "values": {"anisotropy_constant_MJ_per_m3": 15.1, "anisotropy_energy_meV_per_magnetic_atom": 2.5, "easy_axis": "c", "direction_is_clear_of_the_k_point_error": true, "orbital_moments_μB": {"spins along c": {"Fe": 0.097}, "spins along a": {"Fe": 0.068}}}, "structure": {"cell": {"a": 2.69, "c": 12.742}, "sites": [["Fe", "3a", 0, 0, 0], ["Ir", "3b", 0, 0, 0.5]], "relaxed_in": "r²SCAN", "starting_structure": "a calculated one from the Materials Project"}, "ground_state": {"method": "r²SCAN", "program": "dft", "energy_above_hull_meV_per_atom": 80, "magnetic_order": "antiferromagnetic"}, "notes_on_the_results": {"notes": ["In the calculated order, spins are parallel out to 2.69 Å, and opposed in all of the Fe–Fe pairs at 4.52 Å and in none at 4.66 Å. The real crystal's pattern can be another.", "Spin–orbit coupling is added to the collinear state by second variation. In r²SCAN the spin moments within atomic spheres are Fe ±3.06 μB.", "The easy axis is c. Spins at right angles to it, along a, cost 2.51 meV per magnetic atom more, so K = 15.13 MJ/m³, to within about 0.25 from the k-points and how they are summed.", "In meV per magnetic atom, the energy along a less that along c is made of +2.64 from spin–orbit coupling in second variation with smearing, +0.07 from removing the smearing and −0.20 from the dipolar fields between the atoms (without a sample's shape). Half the change in each element's spin–orbit energy is Fe +0.18, Ir +2.00. That splits what two elements cause together equally between them, and would add up to the first part if second order were exact.", "Orbital moments are means over a site's atoms, projected on orthogonalised (Löwdin) atomic orbitals, in second variation, and positive where parallel to the atom's spin.", "The dipolar part is summed over the spin density of the run without spin–orbit coupling. It leaves out each atom's field on itself, taking an atom to be all the points that lie nearest to it.", "In its projected form, r²SCAN sees the spin density only along the direction that is being tested, so a tilt of the spins away from that direction has no exchange field.", "The finest k-mesh has 21,168 points. The directions' energies are summed on it by tetrahedra, which have no smearing but converge more slowly with the k-mesh. The density, the spin and orbital moments and the elements' shares have a Gaussian smearing of 0.1 eV. The PAW data and the cutoff, of 627 eV, are the defaults of the DFT code.", "The remaining notes are on the crystal's structure and ground state.", "The crystal lies 80 meV per atom above another structure of this formula, one built by analogy with a form of FeRh, in space group Pm-3m."]}, "run_times": {"this_property": ["r²SCAN single point (4 atoms, 784 k-points, spin-polarised): 38 s on 4 vCPUs (Intel Xeon).", "NumPy and SciPy, dipolar sum over the spin density: 4 s on 4 vCPUs (Intel Xeon).", "r²SCAN single point with force-theorem magnetic anisotropy, continued from the converged state, 2 runs (4 atoms, 784 k-points, spin-polarised): 5.4 min (6,272-point k-mesh for the non-self-consistent bands) and 10 min (21,168-point k-mesh for the non-self-consistent bands) on 4 vCPUs (Intel Xeon).", "Together these used 66 vCPU-minutes."]}}